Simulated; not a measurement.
{"formula": "Cs3As2F9", "space_group": "P-3m1", "property": "effective masses", "method": {"name": "r²SCAN without spin–orbit coupling or phonons, as the bare bands' conductivity masses, averaged over each edge's carriers at 300 K", "program": "The DFT code and BoltzTraP2 26.3.1", "known_error": "In our tests against HSE06 with spin–orbit coupling, r²SCAN's mean masses were 8% off for the electrons of 12 semiconductors and 13% off for the holes of nine, which were mostly too light."}, "notes": ["A carrier's mass is the harmonic mean over directions.", "The distance to the next band is the least at one k-point, among the states within 0.1 eV of the edge.", "The remaining notes are on the crystal's structure and ground state.", "The gap of a halide in r²SCAN is typically 25 to 35% too narrow, by our tests."], "structure": {"cell": {"a": 6.69, "c": 7.683}, "sites": [["Cs", "1a", 0, 0, 0], ["Cs", "2d", "1/3", "2/3", 0.3247], ["As", "2d", "1/3", "2/3", 0.8372], ["F", "3e", 0.5, 0, 0], ["F", "6i", 0.2045, 0.7955, 0.6949]], "relaxed_in": "r²SCAN", "starting_structure": "a calculated one from the Alexandria database"}, "values": {"electron_mass_mₑ": 1.2, "electron_masses_by_direction_mₑ": {"in the ab plane": 1.2, "along c": 1.3}, "electron_density_of_states_mass_mₑ": 2.0, "effective_density_of_conduction_states_at_300_K_per_cm3": 6.8e+19, "conduction_bottom_at": "A", "distance_to_the_next_conduction_band_eV": 0.0, "hole_mass_mₑ": 1.1, "hole_masses_by_direction_mₑ": {"in the ab plane": 0.79, "along c": 4.3}, "hole_density_of_states_mass_mₑ": 1.3, "effective_density_of_valence_states_at_300_K_per_cm3": 3.6e+19, "valence_top_at": "Γ", "distance_to_the_next_valence_band_eV": 2.8}, "ground_state": {"method": "r²SCAN", "program": "dft", "energy_above_hull_meV_per_atom": 38, "magnetic_order": "none"}, "notes_on_the_results": {"notes": ["Two bands meet at the conduction bottom, to within 5 meV."]}, "run_times": {"this_property": ["r²SCAN single point with band energies (14 atoms, 36 k-points, bands at 27 k-points): 11 s on 4 vCPUs (Intel Xeon).", "r²SCAN single point with band energies, 4 runs (14 atoms, 36 k-points): from 7 s (bands at 109 k-points) to 41 s (bands at 320 k-points) on 16 vCPUs, summing to 76 s.", "BoltzTraP2, band interpolation and Boltzmann transport (14 atoms, 4 bands, 222 irreducible k-points): 3 s on 4 vCPUs (AMD EPYC).", "Together these used 21 vCPU-minutes."]}}